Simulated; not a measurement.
{"formula": "SrAl2O4", "space_group": "P2_1", "property": "point defect", "of": {"defect": "Si on Al's site", "site": ["Al", "2a", 0.2222, 0.3247, 0.7082]}, "method": {"name": "HSE06 supercell at one k-point, with the atoms held where r²SCAN left them after a search in PBEsol, and corrected for its size", "program": "VASP 6.6.1, with our DFT code for the band gap and the permittivities, and pydefect 0.10.1 for the correction", "known_error": "Twenty donors' levels were 0.13 eV from measured ones on average, but the eight deeper than 0.1 eV were 0.3 off and the worst 1.2."}, "notes": ["Only the nearest neighbours are listed, so longer bonds may be left out.", "The remaining notes are on the crystal's structure and ground state.", "The gap in r²SCAN is typically 20 to 30% too narrow, by our tests."], "caution": "Some of these results are doubtful; see the notes after them.", "values": {"host_band_gap_eV": 5.95, "stable_charges": [1, 0, -1], "transition_levels": [{"charges": "+1/0", "above_valence_band_eV": 5.87, "below_conduction_band_eV": 0.08, "kind": "shallow donor"}, {"charges": "0/-1", "above_valence_band_eV": 5.91, "below_conduction_band_eV": 0.04}]}, "structure": {"cell": {"a": 5.164, "b": 8.808, "c": 8.445, "beta": 93.5}, "sites": [["Sr", "2a", 0.199, 0, 0.0303], ["Sr", "2a", 0.2516, 0.9929, 0.4898], ["Al", "2a", 0.2, 0.323, 0.32], ["Al", "2a", 0.2222, 0.3247, 0.7082], ["Al", "2a", 0.2713, 0.6547, 0.2], ["Al", "2a", 0.2883, 0.662, 0.8099], ["O", "2a", 0.0623, 0.1985, 0.8287], ["O", "2a", 0.0979, 0.8276, 0.7941], ["O", "2a", 0.1016, 0.5093, 0.7322], ["O", "2a", 0.1181, 0.275, 0.5131], ["O", "2a", 0.3439, 0.5027, 0.3282], ["O", "2a", 0.3541, 0.6064, 0.0082], ["O", "2a", 0.4083, 0.1769, 0.2687], ["O", "2a", 0.4369, 0.8218, 0.2639]], "relaxed_in": "r²SCAN", "starting_structure": "a measured one from the Crystallography Open Database"}, "ground_state": {"method": "r²SCAN", "program": "our DFT code", "energy_above_hull_meV_per_atom": 0, "magnetic_order": "none"}, "notes_on_the_results": {"notes": ["Charges from +1 to −1 were calculated, in a supercell of 56 atoms whose images lie 9.6 Å apart. There, at one mean-value k-point, away from Γ, VASP relaxed twelve defect structures with PBEsol, and then, with r²SCAN, the best at each charge that the defect held. A relaxation stops, often at its first step in the second functional, once it is predicted to gain under 4 meV more in the first or 8 meV in the second, and that gain is counted. One that runs out of steps may have up to 50 meV left. The size correction (after Kumagai and Oba) uses a static permittivity of 7.1 to 10.6 by axis. Of three sites it is on the one that is lowest at a charge of +1, by 0.01 and 0.04 eV in PBEsol. Its other charges were started only there, and on another site its levels may differ. Of the four sites that Al has, only three were calculated.", "VASP then ran HSE06 on two of the defect's structures and on the perfect cell, with the atoms held. Those are the states that were stable in r²SCAN or might become so, and the hybrid hasn't tested any other charge. The valence-band top is the perfect cell's highest level, moved by r²SCAN's step from its k-point to the true top, and the gap of 6.0 eV is HSE06's by our DFT code.", "As the Fermi level rises through the gap, the defect's charge goes from +1 to 0, then −1. (+1/0) is shallow: no deeper state of its electron was found, and a hydrogen-like model with a calculated band mass of 0.44 free-electron masses binds it by roughly 0.078 eV. (0/−1) lies 5.91 eV above the valence-band top and 0.04 eV below the conduction-band bottom.", "Counting from the valence-band top, the study from r²SCAN's energies, in the same gap, has (+1/−1) at 5.85 eV.", "At a charge of +1, it has 4 O at 1.64 Å, where Al had 4 O at 1.76 Å. At a charge of −1, it has 3 O at 1.69 to 1.74 Å, where Al had 4 O at 1.76 Å (of which 1 O is now 3.42 Å away), and lies 1.2 Å off the site.", "At a charge of −1 at least one starting structure didn't settle, or rearranged the whole cell, and is left out.", "A shallow level's depth isn't the hybrid's own, since the model takes its mass and permittivity from the study in r²SCAN. The level (0/−1) lies so near the conduction-band bottom that the charge −1 may not be stable. HSE06 often makes so wide a gap too narrow, by a few tenths of an eV or, in the widest, by over 2 eV, so levels may lie further from one edge or both than is given, and one just inside the true gap may be missed."]}, "run_times": {"this_property": ["Our DFT code, r²SCAN single point (28 atoms, 24 k-points): 19 s on 4 vCPUs (AMD EPYC).", "Our DFT code, HSE06 single point with band energies (28 atoms, 16 k-points, bands at 1 k-point): 72 s on 16 vCPUs (AMD EPYC).", "Our DFT code, r²SCAN single point with band energies (28 atoms, 54 k-points, bands at 4 k-points): 8 s on 16 vCPUs (AMD EPYC).", "Our DFT code, r²SCAN DFPT Γ-point phonons, permittivity and Born charges with their ground state (28 atoms, 24 k-points, further k-points of its own for the field's response): 69 s on 16 vCPUs (AMD EPYC).", "pydefect, finite-size charge corrections, 13 runs: 2 to 3 s each on 4 vCPUs (AMD EPYC), summing to 31 s.", "Its runs, timed or not, include those on the perfect crystal, and the semilocal search for the defect's structures."]}}